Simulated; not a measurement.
{"formula": "RbPbCrF6", "space_group": "P3", "property": "magnetic ground state among collinear orders", "method": {"name": "r²SCAN+U (U = 1 eV on Cr)", "program": "dft", "known_error": "On oxides and halides with a U in our tests, it told rightly whether a magnet has a net moment or is an antiferromagnet in 158 of 184, missed measured ordered moments by 0.3 μB on average, and gave an order to 10 of 11 that really have none. Its competing phases and elements may have used any of our builds. Put on one zero, their energies agreed within 0.13 meV per atom in nine of ten, but about one magnetic run in fifty ended in another state."}, "notes": ["The moments are spins alone, and a site's is that within a sphere whose radius is about 0.4 of its atom's shortest bond.", "The values with spin–orbit coupling rest on a further run, with no atom moved and the spins started along c. All the others leave it out.", "In our tests on five chlorides and bromides, the gap in r²SCAN with a U was up to 1.5 eV too narrow. We have tested no fluoride, whose gap may be several eV too narrow.", "With spin–orbit coupling a gap in r²SCAN+U is usually too narrow, so it needn't be nearer the real one than the gap without."], "caution": "Some of these results are doubtful; see the notes after them.", "structure": {"cell": {"a": 5.722, "c": 4.871}, "sites": [["Rb", "1a", 0, 0, 0], ["Pb", "1b", "1/3", "2/3", 0.4849], ["Cr", "1c", "2/3", "1/3", 0.3353], ["F", "3d", 0.3487, 0.1429, 0.5472], ["F", "3d", 0.481, 0.481, 0.1286]], "relaxed_in": "r²SCAN+U (U = 1 eV on Cr)", "starting_structure": "a calculated one from the Alexandria database"}, "values": {"magnetic_order": "ferromagnetic", "kind_of_order_is_decided_in_this_method": false, "net_moment_μB_per_formula_unit": 3.0, "magnetisation_T": 0.25, "site_moments_μB": {"Cr": 2.38}, "with_spin_orbit": {"sizes_of_spin_moments_μB": {"Cr": 2.38}, "net_spin_moment_μB_per_formula_unit": 3.0}, "without_it_on_the_same_k_points": {"sizes_of_spin_moments_μB": {"Cr": 2.38}, "net_spin_moment_μB_per_formula_unit": 3.0}, "list_of_orders": [{"order": "spins opposed in none of the Cr–Cr pairs at 4.87 Å and 2/3 at 5.72 Å", "energy_meV_per_magnetic_atom": -0.2}, {"order": "spins opposed in all of the Cr–Cr pairs at 4.87 Å and 2/3 at 5.72 Å", "energy_meV_per_magnetic_atom": -0.2}, {"order": "parallel spins", "energy_meV_per_magnetic_atom": 0}, {"order": "spins opposed in all of the Cr–Cr pairs at 4.87 Å and none at 5.72 Å", "energy_meV_per_magnetic_atom": 0.0}]}, "ground_state": {"method": "r²SCAN+U", "program": "dft", "energy_above_hull_meV_per_atom": 18}, "notes_on_the_results": {"notes": ["By their coarse meshes of k-points, the list's energies can be several meV off.", "The lowest orders that were compared lie within 1 meV per magnetic atom of each other, so in this method the crystal would order only below about 10 K, if at all, unless other pairs of spins couple more strongly.", "The magnetic order is undecided, since the lowest states are too close to rank with confidence. One of them has opposed spins and no net moment, and the values are for another.", "No state is clearly lower than this one, of those found from five collinear starts. The list's distances and energies, per Cr, are from rougher runs with fewer k-points, on the structure relaxed from parallel spins. With the full k-points, and relaxed only where that promised a gain, the best other state lies 0.2 meV per Cr lower. That is so slight that parallel spins are shown by convention. The gap depends on the order: in r²SCAN+U and on the same k-points, another state, with opposed spins and no net moment, has a gap that is 0.14 eV wider. In the rougher runs, an opposed order at −0.2 meV per Cr has a gap in r²SCAN+U that is 0.22 eV wider than parallel spins'. The list leaves out the state without moments, which lies at +3504."]}}